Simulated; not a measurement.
{"formula": "Y3Au2Cd3", "space_group": "P-62m", "property": "relaxed structure and formation energy", "method": {"name": "r²SCAN", "program": "our DFT code", "known_error": "On alloys and other crystals with few anions or none in our tests, it missed measured formation enthalpies by 0.05 eV per atom and volumes by 1.5% on average. Its competing phases and elements may have used any of our builds. Put on one zero, their energies agreed within 0.13 meV per atom in nine of ten, but about one magnetic run in fifty ended in another state."}, "notes": ["A learned potential took the relaxation's first steps, and DFT finished it. No distortion of lower symmetry was looked for, except any that an order of spins or orbitals brings, so the crystal may be unstable against one.", "The values with spin–orbit coupling rest on a further run, with no atom moved. All the others leave it out. In our tests on six compounds, our DFT code and VASP differed by 0.01 eV per atom on average in the coupling's effect on the formation energy.", "The hull is built from a list of measured and predicted phases of these elements, in the same method. Most of those were relaxed by a learned potential and then loosely by DFT, which in a few left the potential's cell as it was.", "In our tests the cohesive energies of 22 transition metals missed by 0.4 eV per atom on average, and a compound carries its elements' errors in proportion.", "The states at the Fermi level are averaged over about 0.1 eV.", "The formation energy is relative to hcp Y (ferromagnetic in r²SCAN, unlike the real metal; the moments lower that metal by about 40 meV per Y atom), fcc Au and hcp Cd.", "Our list of phases has no other structure of this formula, so none was compared."], "values": {"formation_energy_eV_per_atom": -0.644, "energy_above_hull_meV_per_atom": 14, "cohesive_energy_eV_per_atom": 3.45, "band_gap_eV": 0.0, "states_at_fermi_level_per_eV_per_atom": 0.73, "unenhanced_sommerfeld_coefficient_mJ_per_K2_per_mol_of_atoms": 1.72, "density_g_per_cm3": 8.63, "volume_Å3_per_atom": 24.01, "magnetic_order": "none", "formation_energy_with_spin_orbit_eV_per_atom": -0.664, "band_gap_with_spin_orbit_eV": 0.0, "states_at_fermi_level_with_spin_orbit_per_eV_per_atom": 0.72, "dimensions_of_bonding": 3, "is_polar": false, "nearest_neighbours_Å": {"Y–Au": 2.98, "Cd–Cd": 3.0}, "neighbours": {"Y": "4 Au at 2.98 Å and 6 Cd at 3.34 Å", "Au": "6 Y at 2.98 Å and 3 Cd at 3.05 Å", "Cd": "4 Cd (2 at 3.00 and 2 at 3.78 Å), 2 Au at 3.05 Å and 6 Y at 3.34 Å"}, "shortest_distances_of_other_pairs_Å": {"Y–Y": 3.78, "Au–Au": 3.78}, "lowest_mixture_of_other_formulas": [{"formula": "YCd2", "space_group": "P6/mmm", "share_of_atoms": 0.375, "formation_energy_eV_per_atom": -0.384, "structure_is_from": "the Materials Project"}, {"formula": "YAuCd", "space_group": "P-62m", "share_of_atoms": 0.375, "formation_energy_eV_per_atom": -0.734, "structure_is_from": "the Materials Project"}, {"formula": "YAu", "space_group": "Cmcm", "share_of_atoms": 0.25, "formation_energy_eV_per_atom": -0.957, "structure_is_from": "the Materials Project"}], "energy_above_that_mixture_meV_per_atom": 14}, "structure": {"cell": {"a": 7.662, "c": 3.778}, "sites": [["Y", "3f", 0.4144, 0, 0], ["Au", "2d", "1/3", "2/3", 0.5], ["Cd", "3g", 0.7742, 0, 0.5]], "relaxed_in": "r²SCAN", "before_relaxation": {"source": "a calculated one from the Alexandria database", "space_group": "P-62m", "cell": {"a": 7.735, "c": 3.787}, "sites": [["Y", "3f", 0.4168, 0, 0], ["Au", "2d", "1/3", "2/3", 0.5], ["Cd", "3g", 0.7748, 0, 0.5]]}}, "notes_on_the_results": {"notes": ["The relaxed crystal is itself among the listed phases, one from Alexandria.", "No lower state came from starting with parallel or opposed spins."]}, "run_times": {"relaxation_and_ground_state": ["The learned potential PET-MAD, first guess at the structure, which DFT may not use (8 atoms): 10 s on 4 vCPUs (Intel Xeon).", "Our DFT code, r²SCAN single point, 9 runs: from 14 s (8 atoms, 360 k-points, light settings) to 53 s (8 atoms, 250 k-points, spin-polarised, light settings) on 4 vCPUs (Intel Xeon), summing to 4.1 min.", "Our DFT code, r²SCAN single point, 3 runs (16 atoms, spin-polarised, light settings): from 28 s (5×5×5 k-mesh) to 62 s (180 k-points) on 16 vCPUs (Intel Xeon), summing to 2.2 min.", "Our DFT code, r²SCAN relaxation (8 atoms, 250 k-points, 5 steps): 25 s on 4 vCPUs (Intel Xeon).", "Our DFT code, r²SCAN relaxation (8 atoms, 637 k-points, 5 steps): 15 s on 16 vCPUs (Intel Xeon).", "Our DFT code, r²SCAN single point with band energies (8 atoms, 275 k-points, bands at 128 k-points): 48 s on 4 vCPUs (Intel Xeon).", "Our DFT code, r²SCAN single point with density of states (8 atoms, 128 k-points, 1,024-point k-mesh for the density of states): 31 s on 4 vCPUs (Intel Xeon).", "Our DFT code, r²SCAN+SOC single point with density of states (8 atoms, 128 k-points, 1,024-point k-mesh for the density of states): 34 s on 16 vCPUs (Intel Xeon).", "Together these used 73 vCPU-minutes."]}}